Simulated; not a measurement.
{"formula": "La2RuCu2", "space_group": "C2/m", "property": "plasma frequency and Fermi velocity", "method": {"name": "r²SCAN", "program": "The DFT code and BoltzTraP2 26.3.1", "known_error": "In our tests on 28 metals, its plasma frequencies missed the measured ones by 13% in the median and were mostly too high, most of all in the magnets Fe and FeSn, at 1.7 and 2.6 times the measured."}, "notes": ["BoltzTraP2 interpolated the bands from 1990 irreducible k-points. The sums over the Fermi surface are at 300 K, without spin–orbit coupling. The plasma frequency is Drude's, unscreened. All electrons are taken to have one mean free path λ, which isn't calculated. Correlations that make electrons heavier are left out."], "values": {"plasma_frequency_eV": 2.54, "rms_fermi_velocity_1e5_m_per_s": 2.78, "resistivity_times_mean_free_path_1e-16_ohm_m2": 22.8, "lowest_plasma_frequency_eV": 2.25, "highest_plasma_frequency_eV": 2.81, "resistivity_times_mean_free_path_along_best_axis_1e-16_ohm_m2": 18.2, "resistivity_times_mean_free_path_along_worst_axis_1e-16_ohm_m2": 29.2}, "structure": {"cell": {"a": 10.881, "b": 4.046, "c": 11.648, "beta": 117.65}, "sites": [["La", "4i", 0.0711, 0, 0.3659], ["La", "4i", 0.2131, 0, 0.1249], ["Ru", "4i", 0.2772, 0, 0.7034], ["Cu", "4i", 0.3799, 0, 0.4142], ["Cu", "4i", 0.4885, 0, 0.1026]], "relaxed_in": "r²SCAN", "starting_structure": "a calculated one from the Alexandria database"}, "ground_state": {"method": "r²SCAN", "program": "dft", "energy_above_hull_meV_per_atom": 65, "magnetic_order": "none"}, "notes_on_the_results": {"notes": ["The plasma frequency is 2.81 eV at 8° from [101], 2.53 along b and 2.25 at 4° from [10−1], with a root mean square of 2.54. On their own k-mesh, these sums have 0.73 states per eV and atom at the Fermi level.", "The resistivity times λ is 18.2 × 10⁻¹⁶ Ω m² at 10° from [101], 23.5 along b and 29.2 at 5° from [10−1], with a harmonic mean of 22.8."]}, "run_times": {"this_property": ["r²SCAN single point with band energies, 8 runs (10 atoms, 240 k-points): from 16 s (bands at 111 k-points) to 41 s (bands at 995 k-points) on 16 vCPUs, summing to 4.3 min.", "BoltzTraP2, band interpolation and Boltzmann transport, 4 runs (10 atoms, 6 bands): from 2 s (111 irreducible k-points) to 15 s (1,990 irreducible k-points) on 4 vCPUs (Intel Xeon), summing to 24 s.", "Together these used 71 vCPU-minutes."]}}